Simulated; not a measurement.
{"series": "On the fivefold site of the (01-12) face of a trifluoride of corner-sharing octahedra, a metal atom takes 2 C₂H₅ in exchange for the surface's halide", "what_changes": "the compound", "about": "These values are gathered from the members' own records, and the series may have further members that aren't given here. A pair of members is compared in the methods that have both. The methods disagree on it if two put it in opposite orders, each by more than any stated margin, and it's otherwise too close to tell if one is within that margin. Signs are counted likewise. A percentage is null where the mean size is within the margin. Agreement between methods doesn't show that they're right.", "quantities": [{"quantity": "the energy of the whole removal from this site, in eV", "methods_and_checks": ["A model of a step in thermal atomic layer etching. Materials and reagents are varied systematically, so this pair needn't be a known or workable etch. Each value is the energy of its equation's right side less the left, so a large positive one is a very unfavourable step. What isn't in square brackets is a gas. Each gas is the one written molecule, though some would condense or form dimers, as those of Al and Ga do strongly. Plane-wave PAW DFT, with no zero-point terms. Learned potentials proposed the structures, r²SCAN+rVV10 converged them, and any other method is a single point on those. RPBE has no dispersion term, so can put a state that dispersion binds, as it does a large adsorbed molecule, far too high. This sort missed our check against the temperatures at which chlorosilanes and TiCl₄ begin to etch fluoride powders, which tests only an order. Over 17 cases, the energy of an atom's whole removal from one flat face in r²SCAN+rVV10 put 28 of 38 like pairs (74%) in the measured order, where the mark was 75% and chance gives 50%. Those cases rest on seven slabs, and no other ligand or sort of surface was tested. With two or more ligands on the atom, one search alone can miss a far lower form. "], "members": [{"member": "AlF₃", "note": "[surface] + 2 C₂H₆ → [vacancy] + AlF(C₂H₅)₂ + 2 HF. In r²SCAN+rVV10 the vacancy can heal by 0.7 eV.", "r²SCAN+rVV10": 9.7, "HSE06-D3(BJ)": 8.98, "rev-vdW-DF2": 8.57, "RPBE": 7.03, "ωB97M-V": 9.34}, {"member": "GaF₃", "note": "[surface] + 2 C₂H₆ → [vacancy] + GaF(C₂H₅)₂ + 2 HF. In r²SCAN+rVV10 the vacancy can heal by 1.1 eV.", "r²SCAN+rVV10": 6.51, "HSE06-D3(BJ)": 5.78, "rev-vdW-DF2": 5.32, "RPBE": 3.98, "ωB97M-V": 6.17}], "agreement": {"margin": 0.03, "all methods but RPBE": {"on_each_member's_sign": {"agree": 2, "disagree": 0}, "on_each_pair's_order": {"agree": 1, "disagree": 0}}, "all methods": {"on_each_member's_sign": {"agree": 2, "disagree": 0}, "on_each_pair's_order": {"agree": 1, "disagree": 0}}, "HSE06-D3(BJ) against r²SCAN+rVV10": {"on_each_member's_sign": {"agree": 2, "disagree": 0}, "on_each_pair's_order": {"agree": 1, "disagree": 0}, "mean_difference": -0.725, "mean_absolute_difference_as_percent_of_the_mean_size": 8.9, "mean_absolute_difference_in_changes_between_members_as_percent_of_their_mean_size": 0.3}, "rev-vdW-DF2 against r²SCAN+rVV10": {"on_each_member's_sign": {"agree": 2, "disagree": 0}, "on_each_pair's_order": {"agree": 1, "disagree": 0}, "mean_difference": -1.16, "mean_absolute_difference_as_percent_of_the_mean_size": 14.3, "mean_absolute_difference_in_changes_between_members_as_percent_of_their_mean_size": 1.9}, "ωB97M-V against r²SCAN+rVV10": {"on_each_member's_sign": {"agree": 2, "disagree": 0}, "on_each_pair's_order": {"agree": 1, "disagree": 0}, "mean_difference": -0.35, "mean_absolute_difference_as_percent_of_the_mean_size": 4.3, "mean_absolute_difference_in_changes_between_members_as_percent_of_their_mean_size": 0.6}, "RPBE against r²SCAN+rVV10": {"on_each_member's_sign": {"agree": 2, "disagree": 0}, "on_each_pair's_order": {"agree": 1, "disagree": 0}, "mean_difference": -2.6, "mean_absolute_difference_as_percent_of_the_mean_size": 32.1, "mean_absolute_difference_in_changes_between_members_as_percent_of_their_mean_size": 4.4}}}, {"quantity": "the energy of the whole removal from the bulk crystal, in eV", "methods_and_checks": ["A model of a step in thermal atomic layer etching. Materials and reagents are varied systematically, so this pair needn't be a known or workable etch. Each value is the energy of its equation's right side less the left, so a large positive one is a very unfavourable step. What isn't in square brackets is a gas. Each gas is the one written molecule, though some would condense or form dimers, as those of Al and Ga do strongly. Plane-wave PAW DFT, with no zero-point terms. Learned potentials proposed the structures, r²SCAN+rVV10 converged them, and any other method is a single point on those. RPBE has no dispersion term, so can put a state that dispersion binds, as it does a large adsorbed molecule, far too high. This sort missed our check against the temperatures at which chlorosilanes and TiCl₄ begin to etch fluoride powders, which tests only an order. Over 17 cases, the energy of an atom's whole removal from one flat face in r²SCAN+rVV10 put 28 of 38 like pairs (74%) in the measured order, where the mark was 75% and chance gives 50%. Those cases rest on seven slabs, and no other ligand or sort of surface was tested. With two or more ligands on the atom, one search alone can miss a far lower form. "], "members": [{"member": "AlF₃", "note": "[Al's share of the crystal] + 2 C₂H₆ → AlF(C₂H₅)₂ + 2 HF.", "r²SCAN+rVV10": 7.44, "HSE06-D3(BJ)": 6.88, "rev-vdW-DF2": 6.64, "RPBE": 5.61, "ωB97M-V": 7.13}, {"member": "GaF₃", "note": "[Ga's share of the crystal] + 2 C₂H₆ → GaF(C₂H₅)₂ + 2 HF.", "r²SCAN+rVV10": 4.68, "HSE06-D3(BJ)": 4.08, "rev-vdW-DF2": 3.8, "RPBE": 2.83, "ωB97M-V": 4.38}], "agreement": {"margin": 0.03, "all methods but RPBE": {"on_each_member's_sign": {"agree": 2, "disagree": 0}, "on_each_pair's_order": {"agree": 1, "disagree": 0}}, "all methods": {"on_each_member's_sign": {"agree": 2, "disagree": 0}, "on_each_pair's_order": {"agree": 1, "disagree": 0}}, "HSE06-D3(BJ) against r²SCAN+rVV10": {"on_each_member's_sign": {"agree": 2, "disagree": 0}, "on_each_pair's_order": {"agree": 1, "disagree": 0}, "mean_difference": -0.58, "mean_absolute_difference_as_percent_of_the_mean_size": 9.6, "mean_absolute_difference_in_changes_between_members_as_percent_of_their_mean_size": 1.4}, "rev-vdW-DF2 against r²SCAN+rVV10": {"on_each_member's_sign": {"agree": 2, "disagree": 0}, "on_each_pair's_order": {"agree": 1, "disagree": 0}, "mean_difference": -0.84, "mean_absolute_difference_as_percent_of_the_mean_size": 13.9, "mean_absolute_difference_in_changes_between_members_as_percent_of_their_mean_size": 2.9}, "ωB97M-V against r²SCAN+rVV10": {"on_each_member's_sign": {"agree": 2, "disagree": 0}, "on_each_pair's_order": {"agree": 1, "disagree": 0}, "mean_difference": -0.305, "mean_absolute_difference_as_percent_of_the_mean_size": 5.0, "mean_absolute_difference_in_changes_between_members_as_percent_of_their_mean_size": 0.4}, "RPBE against r²SCAN+rVV10": {"on_each_member's_sign": {"agree": 2, "disagree": 0}, "on_each_pair's_order": {"agree": 1, "disagree": 0}, "mean_difference": -1.84, "mean_absolute_difference_as_percent_of_the_mean_size": 30.4, "mean_absolute_difference_in_changes_between_members_as_percent_of_their_mean_size": 0.7}}}, {"quantity": "the energy of the whole removal from this site by that reagent, in eV", "methods_and_checks": ["A model of a step in thermal atomic layer etching. Materials and reagents are varied systematically, so this pair needn't be a known or workable etch. Each value is the energy of its equation's right side less the left, so a large positive one is a very unfavourable step. What isn't in square brackets is a gas. Each gas is the one written molecule, though some would condense or form dimers, as those of Al and Ga do strongly. Plane-wave PAW DFT, with no zero-point terms. Learned potentials proposed the structures, r²SCAN+rVV10 converged them, and any other method is a single point on those. RPBE has no dispersion term, so can put a state that dispersion binds, as it does a large adsorbed molecule, far too high. This sort missed our check against the temperatures at which chlorosilanes and TiCl₄ begin to etch fluoride powders, which tests only an order. Over 17 cases, the energy of an atom's whole removal from one flat face in r²SCAN+rVV10 put 28 of 38 like pairs (74%) in the measured order, where the mark was 75% and chance gives 50%. Those cases rest on seven slabs, and no other ligand or sort of surface was tested. With two or more ligands on the atom, one search alone can miss a far lower form. "], "members": [{"member": "AlF₃", "note": "[surface] + 2 Zn(C₂H₅)₂ → [vacancy] + AlF(C₂H₅)₂ + 2 ZnF(C₂H₅). In r²SCAN+rVV10 the vacancy can heal by 0.7 eV.", "r²SCAN+rVV10": 7.07, "HSE06-D3(BJ)": 6.54, "rev-vdW-DF2": 6.04, "RPBE": 4.47, "ωB97M-V": 6.82}, {"member": "GaF₃", "note": "[surface] + 2 Zn(C₂H₅)₂ → [vacancy] + GaF(C₂H₅)₂ + 2 ZnF(C₂H₅). In r²SCAN+rVV10 the vacancy can heal by 1.1 eV.", "r²SCAN+rVV10": 3.87, "HSE06-D3(BJ)": 3.35, "rev-vdW-DF2": 2.78, "RPBE": 1.41, "ωB97M-V": 3.65}], "agreement": {"margin": 0.03, "all methods but RPBE": {"on_each_member's_sign": {"agree": 2, "disagree": 0}, "on_each_pair's_order": {"agree": 1, "disagree": 0}}, "all methods": {"on_each_member's_sign": {"agree": 2, "disagree": 0}, "on_each_pair's_order": {"agree": 1, "disagree": 0}}, "HSE06-D3(BJ) against r²SCAN+rVV10": {"on_each_member's_sign": {"agree": 2, "disagree": 0}, "on_each_pair's_order": {"agree": 1, "disagree": 0}, "mean_difference": -0.525, "mean_absolute_difference_as_percent_of_the_mean_size": 9.6, "mean_absolute_difference_in_changes_between_members_as_percent_of_their_mean_size": 0.3}, "rev-vdW-DF2 against r²SCAN+rVV10": {"on_each_member's_sign": {"agree": 2, "disagree": 0}, "on_each_pair's_order": {"agree": 1, "disagree": 0}, "mean_difference": -1.06, "mean_absolute_difference_as_percent_of_the_mean_size": 19.4, "mean_absolute_difference_in_changes_between_members_as_percent_of_their_mean_size": 1.9}, "ωB97M-V against r²SCAN+rVV10": {"on_each_member's_sign": {"agree": 2, "disagree": 0}, "on_each_pair's_order": {"agree": 1, "disagree": 0}, "mean_difference": -0.235, "mean_absolute_difference_as_percent_of_the_mean_size": 4.3, "mean_absolute_difference_in_changes_between_members_as_percent_of_their_mean_size": 0.9}, "RPBE against r²SCAN+rVV10": {"on_each_member's_sign": {"agree": 2, "disagree": 0}, "on_each_pair's_order": {"agree": 1, "disagree": 0}, "mean_difference": -2.53, "mean_absolute_difference_as_percent_of_the_mean_size": 46.3, "mean_absolute_difference_in_changes_between_members_as_percent_of_their_mean_size": 4.4}}}]}